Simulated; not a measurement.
{"formula": "Ca2CrRuO6", "space_group": "P2_1/c", "property": "effective masses", "method": {"name": "r²SCAN+U without spin–orbit coupling or phonons, as the bare bands' conductivity masses, averaged over each edge's carriers at 300 K", "program": "The DFT code and BoltzTraP2 26.3.1"}, "notes": ["A carrier's mass is the harmonic mean over directions.", "The distance to the next band is the least at one k-point, among the states within 0.1 eV of the edge.", "A density-of-states mass is that of one band with both spins which would hold as many carriers.", "The moments are held in their order, which a real crystal may have lost at 300 K. Another order, even of nearly the same energy, can halve or double a heavy mass.", "These masses can depend strongly on the U, and with the same U two codes differed by a quarter in one of our tests. Real carriers in such a crystal may hop as small polarons, which are left out.", "Coordinates of k are in the reciprocal axes of the conventional cell.", "The remaining notes are on the crystal's structure and ground state.", "r²SCAN+U can choose the wrong magnetic order, or give one to a crystal that really has none."], "caution": "Some of these results are doubtful; see the notes after them.", "values": {"electron_mass_mₑ": 1.5, "electron_masses_by_direction_mₑ": {"along b": 1.4, "normal to the bc plane": 1.5, "along c": 1.6}, "electron_density_of_states_mass_mₑ": 2.8, "effective_density_of_conduction_states_at_300_K_per_cm3": 1.2e+20, "conduction_bottom_at": "near k = (0.23, 0.21, −0.29)", "distance_to_the_next_conduction_band_of_its_spin_eV": 0.0, "distance_to_the_conduction_bottom_of_the_other_spin_eV": 1.32, "hole_mass_mₑ": 4.3, "hole_masses_by_direction_mₑ": {"at 13° from c": 3.8, "along b": 4.2, "at 13° from the normal to the bc plane": 5.2}, "hole_density_of_states_mass_mₑ": 7.4, "effective_density_of_valence_states_at_300_K_per_cm3": 5e+20, "valence_top_at": "near k = (0.36, 0.38, −0.35)", "distance_to_the_next_valence_band_of_its_spin_eV": 0.0, "distance_to_the_valence_top_of_the_other_spin_eV": 0.1}, "structure": {"cell": {"a": 5.335, "b": 5.446, "c": 9.281, "beta": 125.05}, "sites": [["Ca", "4e", 0.2384, 0.0493, 0.7493], ["Cr", "2a", 0, 0, 0], ["Ru", "2d", 0.5, 0, 0.5], ["O", "4e", 0.1632, 0.2055, 0.4578], ["O", "4e", 0.2534, 0.7079, 0.4567], ["O", "4e", 0.3333, 0.0201, 0.2508]], "relaxed_in": "r²SCAN+U (U = 1 eV on Cr)", "starting_structure": "a calculated one from the Alexandria database"}, "ground_state": {"method": "r²SCAN+U", "program": "dft", "energy_above_hull_meV_per_atom": 0, "magnetic_order": "ferrimagnetic"}, "notes_on_the_results": {"notes": ["HSE06 puts the conduction bottom at Γ, so the electrons' masses may differ from these.", "The gap of these bands, 0.90 eV, is well under HSE06's, 1.92, but HSE06 can overstate the gaps of such compounds, so either may be the nearer.", "The remaining notes are on the crystal's structure and ground state.", "The crystal has moments on Ru, which has no U, and in our tests on such compounds the gap in r²SCAN+U was typically a third of HSE06's.", "The ground state leaves out spin–orbit coupling, which is strong on Ru, and can change or remove the moments, and with them the order and any gap."], "on_the_method": {"known_error": "We have no test on magnets or on bands as narrow as its holes', whose masses depend strongly on the functional and the U, and whose real carriers often hop as small polarons."}}, "run_times": {"this_property": ["r²SCAN+U single point with band energies, 7 runs (20 atoms, 200 k-points, spin-polarised): from 18 s (bands at 2 k-points) to 74 s (bands at 320 k-points) on 16 vCPUs (AMD EPYC), summing to 4.3 min.", "BoltzTraP2, band interpolation and Boltzmann transport (20 atoms, 16 bands, 639 irreducible k-points): 36 s on 4 vCPUs (Intel Xeon).", "Together these used 71 vCPU-minutes."]}}